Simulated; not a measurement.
{"formula": "YAg", "space_group": "Pnma", "property": "orbital make-up of the electronic states", "method": {"name": "r²SCAN, with Löwdin's projections of the states", "program": "our DFT code", "known_error": "In our tests on 61 crystals, our DFT code and VASP agreed within 0.05 eV on a centre and 1 point on a share nine times in ten, but another choice of orbitals often changes a share by 10 to 60% of itself, and typically moves a centre by 0.1 eV, or by 0.3 for an early metal's d and 0.7 for a metal's p."}, "notes": ["Our DFT code projects the states on free atoms' orbitals, made orthogonal by Löwdin's method, and our own script averages over energy, so counts and shares are approximate.", "A shell's centre is the mean energy of the middle 80% of its filled states, over all its element's atoms, and its marks are the means around their 10% and 90% points. Its count includes its share of the bonds, so a formally empty shell has one too.", "Energies are from the Fermi level, and states are counted down to −12 eV, or −17 for Y 4d. A shell may have gaps between its marks, so its centre is a mean and needn't be a level. Weight in a distant band can pull a mark far out, and the centre too.", "Densities of states are of both spins, and are converged to about 5%, except beside narrow peaks and in dips. Those at the Fermi level are averaged over about 0.1 eV, so beside a steep edge they take in its tail.", "The rest of the states lies in shells that aren't named, such as most elements' outer s, or in no orbital, as between the atoms. Most metals' empty p shells aren't projected on, so their neighbours' counts and shares take in part of that weight.", "The d shell of Y is wide enough to take in part of the neighbours' states, so its weight in the filled states and at the Fermi level can be too high."], "structure": {"cell": {"a": 7.327, "b": 4.822, "c": 5.593}, "sites": [["Y", "4c", 0.1858, 0.25, 0.1505], ["Ag", "4c", 0.0332, 0.25, 0.6479]], "relaxed_in": "r²SCAN", "starting_structure": "a calculated one from the Alexandria database"}, "values": {"filled_shells": {"Y 4d": {"electrons_per_atom": 2.1, "centre_eV": -1.78, "lower_mark_eV": -5.4, "upper_mark_eV": -0.2}, "Ag 4d": {"electrons_per_atom": 9.7, "centre_eV": -5.43, "lower_mark_eV": -6.0, "upper_mark_eV": -4.8}}, "states_at_the_fermi_level_per_eV_per_atom": 0.77, "mean_states_per_eV_per_atom_in_ranges_from_the_fermi_level": {"−1.5 to 0 eV": 0.58, "−0.3 to 0 eV": 0.66, "0 to 0.3 eV": 0.84, "0 to 1.5 eV": 1.02}, "shares_at_the_fermi_level_percent": {"Y 4d": 66, "Ag 4d": 3, "the rest": 31}, "states_at_the_fermi_level_per_eV_per_atom_of_its_element": {"Y 4d": 1.01, "Ag 4d": 0.045}}, "ground_state": {"method": "r²SCAN", "program": "our DFT code", "energy_above_hull_meV_per_atom": 21, "magnetic_order": "none"}, "notes_on_the_results": {"notes": ["Within 1.5 eV of the Fermi level the density of states, per eV and atom and averaged over about 0.1 eV, is highest (1.22) at +1.35 eV. Within 1.5 eV of the Fermi level it is lowest (0.34) at the lower end of that range.", "The remaining notes are on the crystal's structure and ground state.", "The crystal lies 21 meV per atom above another structure of this formula, a measured one (COD 1509564) in space group Pm-3m."]}, "run_times": {"this_property": ["Our DFT code, r²SCAN single point with density of states (8 atoms, 280 k-points, 1,512-point k-mesh for the density of states): 22 s on 16 vCPUs (AMD EPYC)."]}}